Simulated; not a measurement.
{"formula": "Mg2SnSe4", "space_group": "Pnma", "property": "spin–orbit splittings at the band edges", "method": {"name": "r²SCAN with spin–orbit coupling", "program": "dft", "known_error": "In our tests on 11 semiconductors with no atom heavier than tellurium, r²SCAN's split-off energies were typically 5% under the measured ones (in Carrier and Wei, arXiv:cond-mat/0403409), while its gaps are usually too narrow, and its spin splittings have had only one test against measurement (Sakano et al., arXiv:1205.3005)."}, "notes": ["The bands, and so the gap, were made self-consistent with spin–orbit coupling, with no atom moved.", "The crystal has an inversion, which with time reversal keeps every level twofold, so no band's spins are split.", "Coordinates of k are in the reciprocal axes of the conventional cell.", "The remaining notes are on the crystal's structure and ground state.", "The gap in r²SCAN+rVV10 is typically 20 to 30% too narrow, by our tests.", "With spin–orbit coupling a gap in r²SCAN+rVV10 is usually too narrow, so it needn't be nearer the real one than the gap without."], "caution": "The crystal's structure or ground state is in some doubt; see the notes after the results.", "structure": {"cell": {"a": 13.61, "b": 7.88, "c": 6.517}, "sites": [["Mg", "4a", 0, 0, 0], ["Mg", "4c", 0.2314, 0.25, 0.5006], ["Sn", "4c", 0.4116, 0.25, 0.92], ["Se", "4c", 0.0782, 0.25, 0.7562], ["Se", "4c", 0.4076, 0.25, 0.3032], ["Se", "8d", 0.1694, 0.5018, 0.239]], "relaxed_in": "r²SCAN+rVV10", "starting_structure": "a calculated one from the Materials Project"}, "values": {"r²SCAN_gap_without_the_coupling_eV": 1.88, "r²SCAN_gap_with_the_coupling_eV": 1.76, "valence_top_at": "Γ", "conduction_bottom_at": "near k = (0, 0, 0.35)", "valence_spin_splitting_meV": 0, "valence_spin_splitting_coefficient_α_eV_Å": 0, "conduction_spin_splitting_meV": 0, "conduction_spin_splitting_coefficient_α_eV_Å": 0}, "ground_state": {"method": "r²SCAN+rVV10", "program": "dft", "energy_above_hull_meV_per_atom": 11, "magnetic_order": "none"}, "notes_on_the_results": {"notes": ["Without the coupling, neither edge is a threefold level that lies clear of the other bands, so no split-off energy is given.", "The remaining notes are on the crystal's structure and ground state.", "The ground state's band edges weren't searched for again with spin–orbit coupling, so its gap with that may be too wide."]}, "run_times": {"this_property": ["r²SCAN single point, 2 runs (28 atoms): 48 s (60 k-points) and 85 s (18 k-points) on 4 vCPUs.", "r²SCAN single point with band energies, 2 runs (28 atoms, 18 k-points): 29 s (bands at 7 k-points) and 67 s (bands at 36 k-points) on 4 vCPUs (Intel Xeon 6975P-C).", "r²SCAN single point with band energies (28 atoms, 18 k-points, bands at 12 k-points): 10 s on 16 vCPUs (AMD EPYC).", "r²SCAN+SOC single point with band energies (28 atoms, 18 k-points, with a search for the band edges over many further k-points): 52 s on 16 vCPUs (AMD EPYC).", "Together these used 32 vCPU-minutes."]}}